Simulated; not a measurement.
{"fragment": "RhCl(PF3)2", "formula": "RhP2ClF6", "face": "Rh(111)", "about": "Part of a network of reactions for the thermal atomic layer deposition of Rh on itself. The slab was cut from the crystal at rev-vdW-DF2's lattice (a = 3.811 Å), and is 6.6 Å thick, with its lowest 50% of atoms held. In rev-vdW-DF2's tests of this slab with Cl, CO and an adatom, a finer k-mesh than the energies' moved an energy of adsorption by up to 0.01 eV (0.6%), a wider cell (where the site was the same) by 0.04 eV (2.1%), and more held layers by 0.06 eV (3.0%), where the percentages are of those energies' mean size. The clean slab has no moment in rev-vdW-DF2, but r²SCAN+rVV10 has a magnetic state that is 3 meV an atom lower, which isn't used.", "method": "Plane-wave PAW DFT. rev-vdW-DF2 made the structures and vibrations, from starts that learned potentials proposed, and r²SCAN+rVV10, optB88-vdW and RPBE are single points on those structures. optB88-vdW is close kin to rev-vdW-DF2, so their agreement shows little, and RPBE has no dispersion, so it binds large fragments too weakly. A star marks what is adsorbed. Each fragment is alone in its cell on a clean face, where a film that grows is crowded and rough. Energies are electronic, with no zero-point energy unless they say so. The slab is Rh100, with its lowest 50 atoms held, in a cell of 1.57 nm² by 25 Å, with a dipole correction. Its k-mesh is 2×2 shifted for structures and 3×3 for energies, which are extrapolated from a Gaussian smearing of 0.2 eV. Each energy had a search for lower electronic states. rev-vdW-DF2's also tested for a magnet, and the other methods have spin only where it found one. Free molecules and solids were relaxed in rev-vdW-DF2 too, in cells and meshes of their own, and each method has one cutoff for them and the slab. Atoms count as bonded within 1.22 times the sum of their covalent radii plus 0.1 Å, and hollows of different stacking aren't told apart. Wavenumbers are with the slab held still, so by the reduced mass the stretch of a bond to one of its atoms is too low, by up to about half where that atom is much the lighter.", "search": "The learned potential PET-MAD relaxed 64 starts, which were made by bringing the free molecule down onto the face, and as that could put its centre on the slab, 48 more that were docked. It then tried 32 changes to the lowest. Another learned potential relaxed 96 more starts. DFT relaxed 4 of the proposed structures.", "known_errors": ["Against 9 binding energies of H, O and small molecules on Ru, Rh and Ir, derived from measurements, the mean absolute error was 0.33 eV (29% of the mean size) in rev-vdW-DF2, 0.49 (43%) in r²SCAN+rVV10, 0.33 (29%) in optB88-vdW and 0.29 (25%) in RPBE. In rev-vdW-DF2, all of them were too strong. RPBE's error is mostly that of NH₃ and two alkanes, which it binds too weakly or not at all. In rev-vdW-DF2, 7 differences between them of over 0.2 eV (0.61 on average) were 25% off, and 100% had the right sign. So rev-vdW-DF2 missed our pass mark (0.2 eV and 25%, with differences under 50% off and 85% right in sign). Trends between faces are barely tested. No measured case had a halogen, a precursor or a large ligand, or was on Mo or a compound.", "In all 26 whole reactions that were checked against tabulated enthalpies (of metal halides, carbonyls and RuO₄), all four methods put the way from the gaseous precursor to the film too far uphill, by a mean 1.6 to 1.9 eV a molecule (47% to 57% of the mean size). Their spread doesn't show this error, and how it's shared among the steps is unknown.", "A random 75 early fragments were searched again, about three times as hard and from another seed. In rev-vdW-DF2 that found a state over 0.1 eV lower (3% of a mean formation energy) in 6 of them, by at most 0.8 eV. The larger ones among them had had about 50 to 65 starts on PET-MAD, where later ones have 112."], "first_starts_that_became_something_else_on_PET-MAD": {"Rh(PF3)2* + Cl*": 12}, "adsorption_energy_eV": {"reaction": "RhCl(PF3)2(g) → RhCl(PF3)2*", "rev-vdW-DF2": -3.33, "r²SCAN+rVV10": -3.86, "optB88-vdW": -3.39, "RPBE": -1.48, "range": "2.38 eV, 79% of their mean size (0.53 eV without RPBE)", "signs": "agree"}, "formation_energy_eV": {"reaction": "Rh(solid) + HCl(g) + 6 HF(g) + 2 PH3(g) → RhCl(PF3)2* + 6.5 H2(g)", "rev-vdW-DF2": -6.01, "r²SCAN+rVV10": -7.01, "optB88-vdW": -6.41, "RPBE": -3.6, "range": "3.41 eV, 59% of their mean size (1.00 eV without RPBE)", "signs": "agree"}, "desorption": {"about": "Whole, by detailed balance with an ideal gas, assuming that every collision sticks with no barrier, on 15 sites a nm². It may react sooner. The adsorbate's atoms vibrate harmonically on a rigid slab, with imaginary modes and those under 50 cm⁻¹ raised to that, which understates the entropy of what is loosely bound.", "°C": [200, 300, 400], "rev-vdW-DF2_zero_point_change_on_adsorbing_eV": -0.01, "free_energy_of_adsorption_at_10_Pa_eV": {"rev-vdW-DF2": [-1.89, -1.6, -1.31], "r²SCAN+rVV10": [-2.42, -2.13, -1.85], "optB88-vdW": [-1.95, -1.66, -1.38], "RPBE": [-0.04, 0.25, 0.54]}, "log10_rate_constant_per_s": {"rev-vdW-DF2": [-16.4, -10.4, -6.2], "r²SCAN+rVV10": [-22.2, -15.1, -10.2], "optB88-vdW": [-17.1, -11.0, -6.7], "RPBE": [3.2, 5.8, 7.6], "range": [25.4, 20.9, 17.8], "range_without_RPBE": [5.8, 4.7, 4.0]}}, "in_rev-vdW-DF2": {"bonded": "Rh to 3 Rh; Cl to 1 Rh; P to 1 Rh", "bonds_to_the_slab_Å": {"Rh1–Rh(s)": [2.53, 2.64, 2.73], "Cl2–Rh(s)": [2.37], "P8–Rh(s)": [2.22]}, "own_bonds_Å": {"Rh1–Cl2": 2.41, "Rh1–P4": 2.18, "F3–P4": 1.58, "P4–F5": 1.58, "P4–F6": 1.58, "Rh1–P8": 2.43, "F7–P8": 1.65, "P8–F9": 1.59, "P8–F10": 1.6}, "bader_charge_e": -0.29, "bader_charges_e": {"Rh1": 0.11, "Cl2": -0.39, "F3": -0.78, "P4": 2.47, "F5": -0.8, "F6": -0.8, "F7": -0.79, "P8": 2.27, "F9": -0.79, "F10": -0.79}, "work_function_eV": {"clean": 5.42, "with_it": 5.58}, "d_band_centre_of_the_bonded_atoms_when_clean_eV": -1.77, "largest_move_of_a_slab_atom_Å": 0.27, "wavenumbers_cm-1": "30 37 40 56 60 69 89 91 128 130 174 194 197 202 210 215 248 257 319 346 351 376 484 494 625 754 789 814 829 838", "poses_and_their_eV_above_it_on_the_structures_mesh": [["Rh to 3 Rh; Cl to 1 Rh; P to 1 Rh", 0.0], ["Rh to 3 Rh; Cl to 1 Rh", 0.02], ["Rh to 3 Rh; Cl to 3 Rh", 0.03]], "structure_Å": "Rh1 0.00 0.00 2.14; Cl2 2.25 -0.81 2.42; F3 -1.02 -1.24 5.00; P4 -0.92 -1.48 3.45; F5 -2.41 -1.95 3.20; F6 -0.25 -2.91 3.49; F7 -2.69 3.01 2.47; P8 -1.76 1.65 2.43; F9 -2.72 0.91 3.45; F10 -0.71 2.33 3.43; Rh(s) -0.31 -1.27 -0.02; Rh(s) -1.64 1.12 0.27; Rh(s) 1.06 1.14 0.01; Rh(s) 2.42 -1.22 0.09"}, "run_times": ["a search for a fragment's poses with the learned potential PET-MAD (110 atoms): 782 s on 16 vCPUs (AMD EPYC).", "relaxations with a learned potential, and not DFT (110 atoms): 9 s on one shared H100.", "rev-vdW-DF2 relaxation of a slab, 5 runs (100 to 110 atoms): 59 to 575 s each on 16 vCPUs (AMD EPYC).", "rev-vdW-DF2 single point on a slab, with a search for lower electronic states, 4 runs (100 to 110 atoms): 37 to 1,532 s each on 16 vCPUs (AMD EPYC).", "r²SCAN+rVV10 single point on a slab, with a search for lower electronic states, 2 runs (100 to 110 atoms): 352 to 525 s each on 16 vCPUs (AMD EPYC).", "optB88-vdW single point on a slab, with a search for lower electronic states, 2 runs (100 to 110 atoms): 75 to 157 s each on 16 vCPUs (AMD EPYC).", "RPBE single point on a slab, with a search for lower electronic states, 2 runs (100 to 110 atoms): 57 to 146 s each on 16 vCPUs (AMD EPYC).", "rev-vdW-DF2 force constants of an adsorbate by finite differences in the DFT code, 2 runs (110 atoms): 1,528 to 1,805 s each on 16 vCPUs (AMD EPYC)."]}